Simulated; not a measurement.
{"formula": "Ag5SbS4", "space_group": "Immm", "property": "orbital make-up of the electronic states", "method": {"name": "r²SCAN, with Löwdin's projections of the states", "program": "our DFT code", "known_error": "In our tests on 61 crystals, our DFT code and VASP agreed within 0.05 eV on a centre and 1 point on a share nine times in ten, but another choice of orbitals often changes a share by 10 to 60% of itself, and typically moves a centre by 0.1 eV, or by 0.3 for an early metal's d and 0.7 for a metal's p."}, "notes": ["Our DFT code projects the states on free atoms' orbitals, made orthogonal by Löwdin's method, and our own script averages over energy, so counts and shares are approximate.", "A shell's centre is the mean energy of the middle 80% of its filled states, over all its element's atoms, and its marks are the means around their 10% and 90% points. Its count includes its share of the bonds, so a formally empty shell has one too.", "Energies are from the valence-band top, and states are counted down to −12 eV, or −17 for Sb 5s, Sb 5p and S 3p. A shell may have gaps between its marks, so its centre is a mean and needn't be a level. Weight in a distant band can pull a mark far out, and the centre too.", "The shares of the highest filled and the lowest empty state are means over any states that are degenerate with them. Those within 0.3 eV can differ, since a flatter band nearby can outweigh that state.", "These states are calculated without spin–orbit coupling, which would split Sb 5p.", "The remaining notes are on the crystal's structure and ground state.", "r²SCAN puts Cu's and Ag's filled d levels too high, so such a compound's gap is typically 0.6 to 1.1 eV too narrow, and can close."], "caution": "Some of these results are doubtful; see the notes after them.", "structure": {"cell": {"a": 3.969, "b": 7.39, "c": 14.326}, "sites": [["Ag", "2a", 0, 0, 0], ["Ag", "8l", 0, 0.2689, 0.3212], ["Sb", "2d", 0.5, 0, 0.5], ["S", "4h", 0, 0.2619, 0.5], ["S", "4j", 0.5, 0, 0.3085]], "relaxed_in": "r²SCAN", "starting_structure": "a calculated one from the Alexandria database"}, "values": {"filled_shells": {"Ag 4d": {"electrons_per_atom": 9.8, "centre_eV": -4.22, "lower_mark_eV": -5.5, "upper_mark_eV": -2.7}, "Sb 5s": {"electrons_per_atom": 1.9, "centre_eV": -9.01, "lower_mark_eV": -13.7, "upper_mark_eV": -2.0}, "Sb 5p": {"electrons_per_atom": 2.2, "centre_eV": null, "lower_mark_eV": null, "upper_mark_eV": -2.2}, "S 3p": {"electrons_per_atom": 4.9, "centre_eV": -3.86, "lower_mark_eV": -6.3, "upper_mark_eV": -1.1}}, "shares_within_0.3_eV_of_the_valence_band_top_percent": {"S 3p": 62, "Ag 4d": 17, "Sb 5s": 13, "Sb 5p": 3, "the rest": 5}, "shares_within_0.3_eV_of_the_conduction_band_bottom_percent": {"Sb 5p": 43, "S 3p": 8, "Ag 4d": 3, "Sb 5s": 1, "the rest": 45}, "shares_of_the_highest_filled_state_percent": {"S 3p": 64, "Ag 4d": 18, "Sb 5s": 13, "the rest": 4}, "shares_of_the_lowest_empty_state_percent": {"Sb 5p": 50, "Ag 4d": 4, "S 3p": 3, "the rest": 44}}, "ground_state": {"method": "r²SCAN", "program": "our DFT code", "energy_above_hull_meV_per_atom": 107, "magnetic_order": "none"}, "notes_on_the_results": {"notes": ["Part of Sb 5p lies far down, among the s bands, which pull its lower mark down to −13.3 eV, and can pull its centre too, which comes out at −5.77 eV, so neither is given as a value.", "The rest of the states lies in shells that aren't named, such as most elements' outer s, or in no orbital, as between the atoms. At the conduction-band bottom it is so large that the named shells are a poor description. Most metals' empty p shells aren't projected on, so their neighbours' counts and shares take in part of that weight.", "The remaining notes are on the crystal's structure and ground state.", "Another structure of this formula, a measured one (COD 9013429) in space group Cmc2_1, lies 98 meV per atom below the crystal."]}, "run_times": {"this_property": ["Our DFT code, r²SCAN single point with density of states (10 atoms, 8×8×8 k-mesh, 15×15×15 k-mesh for the density of states): 39 s on 16 vCPUs (Intel Xeon)."]}}